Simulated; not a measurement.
{"formula": "SrRh4Sb12", "space_group": "Im-3", "property": "orbital make-up of the electronic states", "method": {"name": "r²SCAN, with Löwdin's projections of the states", "program": "our DFT code", "known_error": "In our tests on 61 crystals, our DFT code and VASP agreed within 0.05 eV on a centre and 1 point on a share nine times in ten, but another choice of orbitals often changes a share by 10 to 60% of itself, and typically moves a centre by 0.1 eV, or by 0.3 for an early metal's d and 0.7 for a metal's p."}, "notes": ["Our DFT code projects the states on free atoms' orbitals, made orthogonal by Löwdin's method, and our own script averages over energy, so counts and shares are approximate.", "A shell's centre is the mean energy of the middle 80% of its filled states, over all its element's atoms, and its marks are the means around their 10% and 90% points. Its count includes its share of the bonds, so a formally empty shell has one too.", "Energies are from the Fermi level, and states are counted down to −12 eV, or −17 for Sb 5s and Sb 5p. A shell may have gaps between its marks, so its centre is a mean and needn't be a level. Weight in a distant band can pull a mark far out, and the centre too.", "Densities of states are of both spins, and are converged to about 5%, except beside narrow peaks and in dips. Those at the Fermi level are averaged over about 0.1 eV, so beside a steep edge they take in its tail.", "The rest of the states lies in shells that aren't named, such as most elements' outer s, or in no orbital, as between the atoms. Most metals' empty p shells aren't projected on, so their neighbours' counts and shares take in part of that weight.", "The empty d shell of Sr is projected on for the shares, and not for the counts.", "The d shell of Sr is wide enough to take in part of the neighbours' states, so its weight at the Fermi level can be too high.", "These states are calculated without spin–orbit coupling, which would split Sb 5p."], "values": {"filled_shells": {"Rh 4d": {"electrons_per_atom": 8.4, "centre_eV": -3.46, "lower_mark_eV": -5.4, "upper_mark_eV": -2.1}, "Sb 5s": {"electrons_per_atom": 1.7, "centre_eV": -10.02, "lower_mark_eV": -12.1, "upper_mark_eV": -5.4}, "Sb 5p": {"electrons_per_atom": 3.3, "centre_eV": -3.8, "lower_mark_eV": -7.4, "upper_mark_eV": -1.6}}, "states_at_the_fermi_level_per_eV_per_atom": 0.49, "mean_states_per_eV_per_atom_in_ranges_from_the_fermi_level": {"−1.5 to 0 eV": 0.16, "−0.3 to 0 eV": 0.39, "0 to 0.3 eV": 0.53, "0 to 1.5 eV": 0.59}, "shares_at_the_fermi_level_percent": {"Sb 5p": 41, "Rh 4d": 32, "Sb 5s": 17, "Sr 4d": 3, "the rest": 7}, "states_at_the_fermi_level_per_eV_per_atom_of_its_element": {"Sr 4d": 0.25, "Rh 4d": 0.66, "Sb 5s": 0.12, "Sb 5p": 0.29}}, "structure": {"cell": {"a": 9.401}, "sites": [["Sr", "2a", 0, 0, 0], ["Rh", "8c", 0.25, 0.25, 0.25], ["Sb", "24g", 0, 0.1562, 0.3411]], "relaxed_in": "r²SCAN", "starting_structure": "a calculated one from the Alexandria database"}, "ground_state": {"method": "r²SCAN", "program": "our DFT code", "energy_above_hull_meV_per_atom": 38, "magnetic_order": "none"}, "notes_on_the_results": {"notes": ["Within 1.5 eV of the Fermi level the density of states, per eV and atom and averaged over about 0.1 eV, is highest (0.82) at +0.45 eV. Unaveraged, it is under 0.002, as in a gap or a very light band, from about −0.58 to −0.23 eV."]}, "run_times": {"this_property": ["Our DFT code, r²SCAN single point with density of states, 2 runs (17 atoms, 6×6×6 k-mesh, 10×10×10 k-mesh for the density of states): 33 s each on 16 vCPUs (AMD EPYC).", "Of these, the runs added for the analysis of the shells (methods run: r²SCAN) used 8.8 vCPU-minutes.", "Of these, the runs added for the analysis of the Fermi level (methods run: r²SCAN) used 8.8 vCPU-minutes.", "A calculation may also rest on runs that weren't added for it."]}}